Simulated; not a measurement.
{"property": "formation energy and charge levels of a defect in a 2D semiconductor or insulator", "host": "monolayer HfS₂ (1T)", "formula": "HfS2", "defect": "Ti on a site of S", "symbol": "Ti_S", "series": ["Atoms on a site of S, in monolayer HfS₂, with what is put in changing", "Monolayers with Ti on the site of an anion, with the host changing"], "method": "Plane-wave PAW DFT in our DFT code, on a free-standing monolayer that repeats only in its plane, with no symmetry and no vibrations. r²SCAN+rVV10 made 90 rough relaxations in a cell of 36 sites at one k-point, from different sites, remade bonds, random moves and net spins, and from the lowest neutral shapes among 120 relaxations in the learned potential PET-MAD and in another. r²SCAN+rVV10 relaxed the lowest few at each charge in the main cell of 108 sites at Γ, and HSE06, which has no dispersion here, relaxed the lowest few of those, and each charge's shape at the next. r²SCAN+rVV10 also tried HSE06's lowest. rev-vdW-DF2 relaxed only r²SCAN+rVV10's lowest, or failing that HSE06's. Each of these three functionals has its own lattice, which is held. Forces were brought under 0.025 eV/Å. The charges from −2 to +2 were tried. The screened hybrid is a single point on HSE06's structure. It is r²SCAN with a share of exact exchange that follows the sheet's calculated screening, from 10% at short range to 100% at long range. Spin–orbit coupling is only in the values that name it, which are single points with any moment along the normal. Each listed charge's lowest state in the main cell was tested by our DFT code's search for lower electronic states. A charged cell is corrected to a lone defect by our own form of the dielectric-slab correction (after Komsa and others, Phys. Rev. X 4, 031044), with r²SCAN+rVV10's static polarisabilities and the far atoms' potentials. VASP 6.6.1 repeated r²SCAN+rVV10's structures as single points.", "lab_check_and_known_error": "This kind missed its lab check for levels, sites and ionisation energies, and passed it for the type of doping. The levels were measured by tunnelling in Mo and W dichalcogenides on substrates, while these sheets are free, and are themselves uncertain by 0.1 to 0.35 eV. With spin–orbit shifts added, HSE06's one-electron levels missed 21 measured depths by 0.30 eV on average (14% of the gap, against a mark of 10%), mostly by being shallower, and ordered 87% of clearly different pairs rightly. Its charge transition levels missed 12 by 0.29 eV (15%), the screened hybrid's by 0.27 (14%), and both ordered only 55% rightly. HSE06 had the measured type of doping in 24 of 26 cases, and the site, shape or spin in 10 of 14, some of them measured on thicker crystals, and two hosts' ionisation energies missed by 3% on average. Before doubtful measurements were set aside those were 25 of 29, 10 of 15 and, for three hosts, 6%. No formation energy was checked against a measurement. In r²SCAN+rVV10, and mostly in Mo and W dichalcogenides, a cell about twice as large moved formation energies and levels by 0.02 eV on average (under 1% of the mean energy or gap), though a shallow carrier's can move by 0.2. In that functional VASP repeated 49 formation energies to 0.02 eV on average (0.7% of their mean size), and 99 levels to under 0.01 eV (0.3% of the gap). In 59 cases from across this kind, a search with three times the starts found an HSE06 state that was over 0.1 eV lower (4% of a typical gap) at 10 of 195 charges, by up to 0.85 eV, though at none in a Mo or W dichalcogenide.", "definitions": "A defect counts as named while its guests stay near their sites and no other atom leaves its own by most of a bond. Other defects of the same atoms, such as swaps, weren't searched in full. Charge transition levels are thermodynamic, between the lowest shapes and spins found at each charge, and include the weakly screened energy of charging a sheet in vacuum. Of the band gaps, only the screened hybrid's and G₀W₀'s have that energy too, so a level just beyond another method's edge (a negative depth) can be inside a free sheet's gap. The screened hybrid's depths can be a few tenths of an eV too large, as its gap is mostly wider than G₀W₀'s and lacks spin–orbit coupling. A substrate or a dielectric would narrow the gap, and make donors and acceptors shallower. A carrier spreads over the cell if its mean weight on the outer half of the atoms is over 60% of that on all. A charge that is only such a carrier isn't counted, and a method that doesn't hold a charge has no value for its levels. A defect that is positive at mid-gap acts as a donor, and one that is negative as an acceptor, while a neutral one may still be a deep trap. There two charges are given where a level lies within 0.1 eV, and a neutral defect's spread carrier counts as given up. The screening length is 2π times the in-plane polarisability. One-electron levels are Kohn–Sham eigenvalues above that method's valence band, aligned by the far atoms with no charge correction. They're among the ten bands on either side of the last filled one, less those that spread over the cell. Without spin or spin–orbit coupling each holds two electrons. HSE06's solid reservoirs have r²SCAN+rVV10's cells, which are scaled to its own minimum unless they hold layers, chains or molecules. In a limit that is rich in one of the host's elements, the monolayer sets the other's, and no further compound is considered. A method in which the monolayer is unstable against its elements has no such limits. Heights count from the bent sheet, and nearest atoms are in Å from the defect's middle, with z along the normal. Moments are Hirshfeld's. A small v is a vacancy.", "notes": ["In HSE06 and r²SCAN+rVV10 neutral Ti_S is metastable, since the same atoms are lower as another defect, which is described at the end. No barrier between them was calculated, and no other neutral value is of that form.", "Ti_S(0) has another spin within 0.05 eV in HSE06, so its spin is undecided.", "Ti_S(-1) has opposed moments in HSE06, which favours them, so it may be a broken-symmetry stand-in for the true spin state.", "Ti_S(-1) ended with other moments in rev-vdW-DF2 than it started with.", "Ti_S(-2) has opposed moments in HSE06, which favours them, so it may be a broken-symmetry stand-in for the true spin state. Its largest moment is 1.6 μB there, and 0.0 in r²SCAN+rVV10.", "The charge +3 wasn't tried, and may be stable too."], "host_values": {"lattice_constants_Å": {"HSE06": [3.649], "r²SCAN+rVV10": [3.633], "rev-vdW-DF2": [3.629]}, "bonds_in_HSE06_Å": {"Hf–S": [2.55]}, "band_gap_eV": {"HSE06": 2.18, "screened hybrid": 3.05, "r²SCAN+rVV10": 1.63, "rev-vdW-DF2": 1.22, "r²SCAN+rVV10 with spin–orbit coupling": 1.56, "G₀W₀ from r²SCAN, on HSE06's structure": 3.04}, "valence_band_from_the_vacuum_eV": {"HSE06": -7.06, "screened hybrid": -7.5, "r²SCAN+rVV10": -6.71, "rev-vdW-DF2": -6.52, "r²SCAN+rVV10 with spin–orbit coupling": -6.64}, "static_screening_length_in_r²SCAN+rVV10_Å": 101.8, "carriers_trapped_by_the_perfect_sheet": {"about": "In the same cells and methods, the sheet with no defect was searched for a pair of holes or of electrons that traps itself, from joined atoms and broken bonds, and in HSE06 for a single carrier, from a few distortions. A positive depth means that they are lower trapped than in the band, and a negative one that the state is metastable. No barrier to trapping was calculated, and none of this was checked against a measurement.", "states": [{"carriers": "two holes", "structure_in_HSE06": "Of the host's atoms, these have drawn together: S–S from 3.65 to 2.09 Å. Of the host's atoms, these have drawn apart: Hf–S from 2.55 to 3.66 Å (×2). The sheet bends by 0.2 Å across the cell.", "transition": "(+2/0)", "above_the_valence_band_eV": {"HSE06": -0.27, "screened hybrid": 0.06, "r²SCAN+rVV10": -0.7}}]}, "formation_energy_eV_per_formula_unit": {"HSE06": -5.32, "r²SCAN+rVV10": -5.21, "rev-vdW-DF2": -4.72}}, "formation_energy_when_neutral_eV": {"caution": "Some of these results are doubtful; see the notes after them.", "from hcp Ti and α-S": {"HSE06": 4.61, "r²SCAN+rVV10": 4.79, "rev-vdW-DF2": 4.51, "r²SCAN+rVV10 in VASP": 4.82}, "on the two limits": "They are lower bounds, since a guest's own compounds with the host's elements may form first, which can raise them by several eV.", "Hf-rich, with Ti from hcp Ti": {"HSE06": 1.95, "r²SCAN+rVV10": 2.19, "rev-vdW-DF2": 2.15}, "S-rich, with Ti from hcp Ti": {"HSE06": 4.61, "r²SCAN+rVV10": 4.79, "rev-vdW-DF2": 4.51}, "notes_on_the_results": {"caution": ["The defect overlaps its images, so this value depends on the cell's size. In r²SCAN+rVV10 it moves by +0.21 eV from Γ to the zone's boundary. At the charge 0 the same atoms were 0.5 eV lower as another defect, in HSE06, which isn't counted."]}}, "charge_with_the_Fermi_level_at_mid_gap": {"HSE06": "+2", "screened hybrid": "+2 or +1", "r²SCAN+rVV10": "+1", "rev-vdW-DF2": "+1"}, "charges_stable_within_the_gap": {"HSE06": [2, 1, 0], "screened hybrid": [2, 1, 0, -1]}, "charge_transition_levels": [{"transition": "(+2/+1)", "from_the_vacuum_eV": {"HSE06": -5.81, "screened hybrid": -5.93, "r²SCAN+rVV10": -6.0, "rev-vdW-DF2": -6.1, "r²SCAN+rVV10 with spin–orbit coupling": -6.0, "r²SCAN+rVV10 in VASP": -6.01}, "above_the_valence_band_eV": {"HSE06": 1.25, "screened hybrid": 1.56, "r²SCAN+rVV10": 0.7, "rev-vdW-DF2": 0.42, "r²SCAN+rVV10 with spin–orbit coupling": 0.64}, "below_the_conduction_band_eV": {"HSE06": 0.94, "screened hybrid": 1.49, "r²SCAN+rVV10": 0.92, "rev-vdW-DF2": 0.8, "r²SCAN+rVV10 with spin–orbit coupling": 0.93}}, {"transition": "(+1/0)", "caution": "Some of these results are doubtful; see the notes after them.", "from_the_vacuum_eV": {"HSE06": -5.18, "screened hybrid": -5.18, "r²SCAN+rVV10": -5.33, "rev-vdW-DF2": -5.58, "r²SCAN+rVV10 with spin–orbit coupling": -5.32, "r²SCAN+rVV10 in VASP": -5.33}, "above_the_valence_band_eV": {"HSE06": 1.88, "screened hybrid": 2.31, "r²SCAN+rVV10": 1.38, "rev-vdW-DF2": 0.94, "r²SCAN+rVV10 with spin–orbit coupling": 1.32}, "below_the_conduction_band_eV": {"HSE06": 0.3, "screened hybrid": 0.74, "r²SCAN+rVV10": 0.25, "rev-vdW-DF2": 0.28, "r²SCAN+rVV10 with spin–orbit coupling": 0.24}, "notes_on_the_results": {"caution": ["At the charge 0 the same atoms were 0.5 eV lower as another defect, in HSE06, which isn't counted."]}}, {"transition": "(0/-1)", "caution": "Some of these results are doubtful; see the notes after them.", "from_the_vacuum_eV": {"HSE06": -4.79, "screened hybrid": -4.78, "rev-vdW-DF2": -5.21}, "above_the_valence_band_eV": {"HSE06": 2.27, "screened hybrid": 2.71, "rev-vdW-DF2": 1.31}, "below_the_conduction_band_eV": {"HSE06": -0.08, "screened hybrid": 0.34, "rev-vdW-DF2": -0.09}, "notes_on_the_results": {"caution": ["At the charge 0 the same atoms were 0.5 eV lower as another defect, in HSE06, which isn't counted."]}}, {"transition": "(-1/-2)", "caution": "Some of these results are doubtful; see the notes after them.", "from_the_vacuum_eV": {"HSE06": -4.38, "screened hybrid": -4.36, "rev-vdW-DF2": -4.73}, "above_the_valence_band_eV": {"HSE06": 2.68, "screened hybrid": 3.14, "rev-vdW-DF2": 1.79}, "below_the_conduction_band_eV": {"HSE06": -0.5, "screened hybrid": -0.08, "rev-vdW-DF2": -0.57}, "notes_on_the_results": {"caution": ["At the charge -2 the carrier is lower when spread over the cell in r²SCAN+rVV10, where a higher state that holds it is counted."]}}], "agreement_of_the_methods": "HSE06, r²SCAN+rVV10 and rev-vdW-DF2 agree on the sign of the formation energy from the elements, and span 0.28 eV, or 6% of the largest. HSE06, screened hybrid, r²SCAN+rVV10 and rev-vdW-DF2 disagree on its charge at mid-gap, though a level lies close to there. From the vacuum, the 4 functionals' (+2/+1) levels span 0.29 eV, or 13% of HSE06's gap. From the vacuum, the 4 functionals' (+1/0) levels span 0.40 eV, or 18% of HSE06's gap. From the vacuum, the 3 functionals' (0/-1) levels span 0.43 eV, or 20% of HSE06's gap. From the vacuum, the 3 functionals' (-1/-2) levels span 0.37 eV, or 17% of HSE06's gap.", "states": [{"charge": 2, "method": "HSE06", "net_spin_μB": 2, "structure": "One Ti lies 0.79 Å beyond the sheet's outer plane of atoms, bridging two atoms, with 2 S at 2.45 Å and 3 Hf at 3.15 (×2) and 3.60 Å. A site of S is empty, and around it Hf–Hf is 3.73 and 3.83 (×2) Å, against 3.65 Å in the perfect sheet. The sheet bends by 0.3 Å across the cell.", "largest_moments_μB": ["Ti 1.78", "Hf 0.06", "Hf 0.06"], "Bader_charges_e": ["Ti +0.92"], "one_electron_levels_in_the_gap_eV": {"HSE06": ["0.13: up, filled, 76% on Ti, 21% on S", "0.17: up, filled, 62% on Ti, 28% on S, 10% on Hf", "0.58: up, filled, 36% on Ti, 34% on Hf, 29% on S", "0.90: down, filled, 44% on Hf, 30% on S, 26% on Ti"], "r²SCAN+rVV10 with spin–orbit coupling": ["0.30: filled", "0.33: filled", "0.60: filled", "0.63: filled", "1.52: empty"]}, "charge_correction_eV": 2.12, "nearest_atoms": ["Ti -0.65 -0.38 1.93", "S -1.12 -2.65 1.15", "S -2.85 0.36 1.15", "Hf 2.63 1.52 -0.38", "Hf -1.20 1.46 -0.58", "Hf 0.66 -1.77 -0.58", "S -1.12 3.34 1.14", "S 2.33 -2.64 1.14", "S 4.17 0.39 1.24", "S 2.42 3.42 1.24", "Hf -3.05 -1.76 -0.37", "S 2.52 -0.63 -1.73", "S 0.72 2.50 -1.73", "S -1.24 -0.72 -1.87"], "next_states_found": [{"higher_by_eV": {"HSE06": 0.18}, "net_spin_μB": 2, "structure": "One Ti lies 0.79 Å outwards and 1.29 Å sideways from a site of S, with 2 S at 2.48 and 2.53 Å and 3 Hf at 2.91, 3.76 and 3.87 Å. The sheet bends by 0.4 Å across the cell."}, {"higher_by_eV": {"HSE06": 0.46}, "net_spin_μB": 4, "structure": "One Ti lies 0.72 Å outwards and 1.27 Å sideways from a site of S, with 2 S at 2.54 Å and 3 Hf at 2.83 and 3.84 (×2) Å. The sheet bends by 0.4 Å across the cell."}]}, {"charge": 1, "method": "HSE06", "net_spin_μB": 3, "structure": "One Ti lies 0.61 Å outwards and 1.29 Å sideways from a site of S, with 2 S at 2.51 Å and 4 Hf at 2.97 (×2), 3.58 and 3.98 Å. The sheet bends by 0.3 Å across the cell.", "largest_moments_μB": ["Ti 2.08", "Hf 0.18", "Hf 0.18", "S 0.07", "S 0.07"], "Bader_charges_e": ["Ti +0.72"], "one_electron_levels_in_the_gap_eV": {"HSE06": ["0.36: up, filled, 35% on Ti, 33% on S, 31% on Hf", "0.70: up, filled, 59% on Ti, 21% on Hf, 20% on S", "1.00: up, filled, 67% on Ti, 21% on S, 12% on Hf", "1.09: up, filled, 55% on Ti, 24% on S, 20% on Hf", "0.98: down, filled, 46% on Hf, 30% on S, 24% on Ti"], "r²SCAN+rVV10 with spin–orbit coupling": ["0.23: filled", "0.51: filled", "0.75: filled", "0.84: filled", "1.03: filled"]}, "charge_correction_eV": 0.58, "nearest_atoms": ["Ti -0.56 -0.32 1.75", "S -1.18 -2.69 1.16", "S -2.92 0.33 1.16", "Hf 2.42 1.40 -0.25", "Hf 0.56 -1.78 -0.59", "Hf -1.26 1.38 -0.59", "S -1.23 3.30 1.14", "S 2.24 -2.71 1.14", "S 4.08 0.30 1.29", "S 2.30 3.38 1.29", "Hf -3.09 -1.78 -0.31", "S -1.35 -0.78 -1.92", "S 0.64 2.48 -1.73", "S 2.47 -0.68 -1.73"], "next_states_found": [{"higher_by_eV": {"HSE06": 0.19}, "net_spin_μB": 3, "structure": "One Ti lies 0.63 Å outwards and 1.15 Å sideways from a site of S, with 2 S at 2.56 Å and 3 Hf at 2.77 and 3.54 (×2) Å. The sheet bends by 0.4 Å across the cell."}, {"higher_by_eV": {"HSE06": 0.28}, "net_spin_μB": 1, "structure": "One Ti lies 0.75 Å beyond the sheet's outer plane of atoms, bridging two atoms, with 2 S at 2.44 Å and 3 Hf at 3.12 (×2) and 3.56 Å. A site of S is empty, and around it Hf–Hf is 3.72 and 3.83 (×2) Å, against 3.65 Å in the perfect sheet. The sheet bends by 0.3 Å across the cell. Its moments are opposed (a broken-symmetry state), so this isn't a true gap between multiplets."}]}, {"charge": 0, "method": "HSE06", "net_spin_μB": 2, "structure": "One Ti lies 0.61 Å beyond the sheet's outer plane of atoms, bridging two atoms, with 2 S at 2.46 Å and 3 Hf at 2.91 (×2) and 3.39 Å. A site of S is empty, and around it Hf–Hf is 3.48 and 3.69 (×2) Å, against 3.65 Å in the perfect sheet. The sheet bends by 0.3 Å across the cell.", "largest_moments_μB": ["Ti 1.83", "Hf 0.10", "Hf 0.10", "S 0.05", "S 0.05"], "Bader_charges_e": ["Ti +0.70"], "one_electron_levels_in_the_gap_eV": {"HSE06": ["0.27: up, filled, 37% on Ti, 33% on S, 30% on Hf", "0.48: up, filled, 60% on Ti, 21% on S, 19% on Hf", "0.94: up, filled, 58% on Ti, 24% on S, 18% on Hf", "1.21: up, filled, 42% on Ti, 29% on S, 28% on Hf", "0.82: down, filled, 45% on Hf, 30% on S, 25% on Ti", "1.78: down, filled, 53% on Hf, 38% on S, 10% on Ti"], "r²SCAN+rVV10 with spin–orbit coupling": ["0.21: filled", "0.47: filled", "0.68: filled", "0.83: filled", "1.02: filled", "1.44: filled"]}, "nearest_atoms": ["Ti -0.62 -0.36 1.79", "S -1.12 -2.70 1.24", "S -2.90 0.38 1.24", "Hf 2.48 1.43 -0.21", "Hf 0.56 -1.69 -0.52", "Hf -1.19 1.33 -0.52", "Hf -2.95 -1.71 -0.27", "S -1.17 3.33 1.19", "S 2.29 -2.68 1.19", "S 4.15 0.34 1.33", "S 2.37 3.42 1.33", "S 2.50 -0.64 -1.67", "S 0.70 2.48 -1.67", "S -1.31 -0.76 -1.98"], "next_states_found": [{"higher_by_eV": {"HSE06": 0.05}, "net_spin_μB": 4, "structure": "One Ti lies 0.58 Å outwards and 1.26 Å sideways from a site of S, with 2 S at 2.52 Å and 4 Hf at 2.95 (×2), 3.58 and 3.91 Å. The sheet bends by 0.3 Å across the cell."}]}, {"charge": -1, "method": "HSE06", "net_spin_μB": 1, "structure": "One Ti lies 0.63 Å beyond the sheet's outer plane of atoms, bridging two atoms, with 2 S at 2.45 Å and 3 Hf at 2.88 (×2) and 3.32 Å. A site of S is empty, and around it Hf–Hf is 3.41 and 3.62 (×2) Å, against 3.65 Å in the perfect sheet. The sheet bends by 0.2 Å across the cell.", "largest_moments_μB": ["Ti 1.73", "Hf -0.08", "Hf -0.05"], "Bader_charges_e": ["Ti +0.68"], "one_electron_levels_in_the_gap_eV": {"HSE06": ["0.26: up, filled, 38% on Ti, 32% on S, 31% on Hf", "0.44: up, filled, 61% on Ti, 21% on S, 19% on Hf", "0.94: up, filled, 57% on Ti, 24% on S, 20% on Hf", "1.19: up, filled, 39% on Ti, 31% on Hf, 30% on S", "0.73: down, filled, 46% on Hf, 30% on S, 24% on Ti", "1.65: down, filled, 52% on Hf, 36% on S, 12% on Ti", "1.94: down, filled, 57% on Hf, 40% on S"]}, "charge_correction_eV": 0.35, "nearest_atoms": ["Ti -0.64 -0.37 1.82", "S -2.90 0.41 1.27", "S -1.09 -2.71 1.27", "Hf 2.46 1.42 -0.21", "Hf 0.55 -1.65 -0.47", "Hf -1.15 1.30 -0.47", "Hf -2.90 -1.68 -0.22", "S -1.15 3.34 1.21", "S 2.32 -2.67 1.21", "S 4.17 0.36 1.33", "S 2.39 3.43 1.33", "S 2.53 -0.65 -1.67", "S 0.71 2.52 -1.67", "S -1.31 -0.75 -1.97"]}, {"charge": -2, "method": "HSE06", "net_spin_μB": 0, "structure": "One Ti lies 0.62 Å beyond the sheet's outer plane of atoms, bridging two atoms, with 2 S at 2.43 Å and 3 Hf at 2.87 (×2) and 3.29 Å. A site of S is empty, and around it Hf–Hf is 3.40 and 3.62 (×2) Å, against 3.65 Å in the perfect sheet. The sheet bends by 0.2 Å across the cell.", "largest_moments_μB": ["Ti -1.59", "Hf 0.14", "Hf 0.10", "Hf 0.10", "Hf 0.09", "Hf 0.08", "Hf 0.05"], "Bader_charges_e": ["Ti +0.68"], "one_electron_levels_in_the_gap_eV": {"HSE06": ["0.78: up, filled, 46% on Hf, 29% on S, 24% on Ti", "1.62: up, filled, 52% on Hf, 36% on S, 13% on Ti", "1.91: up, filled, 56% on Hf, 40% on S", "1.96: up, filled, 56% on Hf, 37% on S, 6% on Ti", "0.36: down, filled, 40% on Ti, 32% on Hf, 28% on S", "0.59: down, filled, 63% on Ti, 19% on Hf, 18% on S", "1.03: down, filled, 54% on Ti, 23% on Hf, 23% on S", "1.29: down, filled, 35% on Ti, 34% on Hf, 31% on S"], "r²SCAN+rVV10 with spin–orbit coupling": ["0.53 (×2): filled", "1.10 (×2): filled", "1.21 (×2): filled", "1.38 (×2): filled"]}, "charge_correction_eV": 1.65, "nearest_atoms": ["Ti -0.65 -0.38 1.82", "S -1.08 -2.71 1.29", "S -2.88 0.42 1.28", "Hf 2.45 1.42 -0.21", "Hf 0.54 -1.65 -0.46", "Hf -1.16 1.29 -0.46", "Hf -2.89 -1.67 -0.21", "S -1.14 3.36 1.22", "S 2.33 -2.67 1.22", "S 4.18 0.37 1.33", "S 2.40 3.43 1.33", "S 2.54 -0.65 -1.67", "S 0.71 2.52 -1.67", "S -1.28 -0.74 -1.97"], "next_states_found": [{"higher_by_eV": {"HSE06": 0.22}, "net_spin_μB": 0, "structure": "One Ti lies 0.58 Å beyond the sheet's outer plane of atoms, bridging two atoms, with 2 S at 2.34 Å and 3 Hf at 2.82 (×2) and 3.14 Å. A site of S is empty, and around it Hf–Hf is 3.34 and 3.62 (×2) Å, against 3.65 Å in the perfect sheet. The sheet bends by 0.2 Å across the cell."}]}], "lowest_neutral_shapes_of_the_search": [{"method": "r²SCAN+rVV10, roughly, in the small cell", "above_the_lowest_eV": 0.0, "net_spin_μB": 2, "structure": "One Ti lies 0.62 Å beyond the sheet's outer plane of atoms, bridging two atoms, with 2 S at 2.44 and 2.47 Å and 3 Hf at 2.91, 2.93 and 3.39 Å. A site of S is empty, and around it Hf–Hf is 3.54, 3.67 and 3.72 Å, against 3.63 Å in the perfect sheet."}, {"method": "r²SCAN+rVV10, roughly, in the small cell", "above_the_lowest_eV": 0.3, "net_spin_μB": 0, "structure": "One Ti lies 0.01 Å beyond the sheet's outer plane of atoms, in a hollow, with 3 S at 2.38 (×2) and 2.60 Å and 4 Hf at 2.83 (×2), 2.98 and 3.84 Å. A site of S is empty, and around it Hf–Hf is 3.67, 3.71 and 4.22 Å, against 3.63 Å in the perfect sheet."}, {"method": "r²SCAN+rVV10, roughly, in the small cell", "above_the_lowest_eV": 0.33, "net_spin_μB": 2, "structure": "One Ti lies 0.02 Å beyond the sheet's outer plane of atoms, in a hollow, with 3 S at 2.37 (×2) and 2.56 Å and 3 Hf at 2.85 (×2) and 3.00 Å. A site of S is empty, and around it Hf–Hf is 3.88, 3.90 and 4.35 Å, against 3.63 Å in the perfect sheet."}], "the_same_neutral_atoms_as_another_defect": {"lower_by_eV": {"HSE06": 0.45, "r²SCAN+rVV10": 0.53}, "method": "HSE06", "net_spin_μB": 0, "structure": "One Ti lies 0.84 Å beyond the sheet's outer plane of atoms, in line with a site of S on the sheet's far side along the normal, with 3 S at 2.31 Å and 3 Hf at 2.94 and 3.00 (×2) Å. A site of S is empty, and around it Hf–Hf is 4.20 and 4.25 (×2) Å, against 3.65 Å in the perfect sheet. Of the host's atoms, these have drawn together: Hf–Hf from 3.65 to 3.30 Å (×2)."}, "run_times": ["r²SCAN+rVV10 single point in our DFT code (36 atoms): 14 s on 4 vCPUs (AMD EPYC).", "r²SCAN+rVV10 rough relaxations of the search, up to eight in turn, in our DFT code, 19 runs (36 atoms): 105 to 2,551 s each on 4 vCPUs (AMD EPYC, Intel Xeon).", "relaxations with a learned potential, and not DFT (36 atoms): 10 s on one shared H100.", "relaxations with the learned potential PET-MAD, and not DFT (36 atoms): 81 s on 16 vCPUs (AMD EPYC).", "r²SCAN+rVV10 single point in our DFT code, 6 runs (108 atoms): 43 to 356 s each on 16 vCPUs (AMD EPYC, Intel Xeon).", "r²SCAN+rVV10 relaxation in our DFT code, 15 runs (108 atoms): 63 to 751 s each on 16 vCPUs (AMD EPYC, Intel Xeon).", "HSE06 single point in our DFT code (108 atoms): 17 s on one H200.", "HSE06 relaxation in our DFT code, 17 runs (108 atoms): 16 to 46 s each on one H100.", "r²SCAN+rVV10 search for a lower electronic state in our DFT code, 5 runs (108 atoms): 281 to 1,200 s each on 16 vCPUs (AMD EPYC, Intel Xeon).", "HSE06 search for a lower electronic state in our DFT code, 6 runs (108 atoms): 45 to 92 s each on one H100.", "screened hybrid single point in our DFT code (108 atoms): 38 s on one H200.", "screened hybrid single point with a search for a lower electronic state in our DFT code, 5 runs (108 atoms): 119 to 149 s each on one H100.", "rev-vdW-DF2 single point in our DFT code (108 atoms): 30 s on 16 vCPUs (AMD EPYC).", "rev-vdW-DF2 relaxation with a search for a lower electronic state in our DFT code, 5 runs (108 atoms): 100 to 562 s each on 16 vCPUs (AMD EPYC, Intel Xeon).", "r²SCAN+rVV10 spin–orbit single point in our DFT code (108 atoms): 22 s on one H100.", "r²SCAN+rVV10 spin–orbit single point with a search for a lower electronic state in our DFT code, 4 runs (108 atoms): 23 to 53 s each on one H100."]}